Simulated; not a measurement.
{"formula": "CrB4", "space_group": "Pnnm", "property": "electric field gradients and quadrupole couplings", "method": {"name": "r²SCAN", "program": "dft", "known_error": "In our tests on 74 crystals, 83 quadrupole couplings of various elements lay typically 10% from the measured ones, and within 25% four times in five, though small ones can be far off."}, "notes": ["The gradients are for atoms at rest. Vzz is the tensor's principal value of largest size. A coupling is the size of eQVzz/h, for the isotope's tabulated quadrupole moment Q (Stone, IAEA, INDC(NDS)-0833, 2021). A site's number counts its element's sites in the structure's order."], "caution": "Some of these results are doubtful; see the notes after them.", "values": {"sites": {"Cr": {"Vzz_1e21_V_per_m2": 7.0, "asymmetry": 0.85, "isotope": "53Cr", "quadrupole_coupling_size_MHz": 25.4, "highest_NQR_line_MHz": 14.1}, "B1": {"Vzz_1e21_V_per_m2": -0.91, "asymmetry": 0.17, "Vzz_axis": "at 16° to its shortest bond (to B)", "isotope": "11B", "quadrupole_coupling_size_MHz": 0.898, "highest_NQR_line_MHz": 0.451}, "B2": {"Vzz_1e21_V_per_m2": -0.91, "asymmetry": 0.35, "Vzz_axis": "at 31° to its shortest bond (to B)", "isotope": "11B", "quadrupole_coupling_size_MHz": 0.888, "highest_NQR_line_MHz": 0.453}}}, "structure": {"cell": {"a": 4.705, "b": 5.445, "c": 2.846}, "sites": [["Cr", "2a", 0, 0, 0], ["B", "4g", 0.1633, 0.3683, 0], ["B", "4g", 0.2256, 0.6804, 0]], "relaxed_in": "r²SCAN", "starting_structure": "a calculated one from the Materials Project"}, "ground_state": {"method": "r²SCAN", "program": "dft", "energy_above_hull_meV_per_atom": 0, "magnetic_order": "none"}, "notes_on_the_results": {"notes": ["By Löwdin's projections, B1's p orbital along the axis of Vzz holds 0.90 electrons, and the two across it 0.75 each on average; B2's p orbital along the axis of Vzz holds 0.90 electrons, and the two across it 0.75 each on average. These counts move charge from anions to cations, so they compare only between sites with like neighbours, and to about 0.03 electron. So small an imbalance says little about the gradient.", "At Cr, a coarser mesh of k-points may change the gradient by up to a quarter, or by 0.04 × 10²¹ V/m² where it is small.", "Where the asymmetry is near 1, Vzz's sign and axis say little."]}, "run_times": {"this_property": ["r²SCAN single point with electric field gradients, 2 runs (10 atoms): 4 s (2,592 k-points) and 15 s (5,280 k-points) on 16 vCPUs (AMD EPYC).", "r²SCAN single point (10 atoms, 1,232 k-points): 12 s on 4 vCPUs (AMD EPYC).", "Together these used 5.9 vCPU-minutes."]}}